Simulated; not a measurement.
{"formula": "CsDy2Ag3Te5", "space_group": "Cmcm", "property": "orbital make-up of the electronic states", "method": {"name": "r²SCAN+rVV10, with Löwdin's projections of the states", "program": "our DFT code", "known_error": "In our tests on 61 crystals, our DFT code and VASP agreed within 0.05 eV on a centre and 1 point on a share nine times in ten, but another choice of orbitals often changes a share by 10 to 60% of itself, and typically moves a centre by 0.1 eV, or by 0.3 for an early metal's d and 0.7 for a metal's p."}, "notes": ["Our DFT code projects the states on free atoms' orbitals, made orthogonal by Löwdin's method, and our own script averages over energy, so counts and shares are approximate.", "A shell's centre is the mean energy of the middle 80% of its filled states, over all its element's atoms, and its marks are the means around their 10% and 90% points. Its count includes its share of the bonds, so a formally empty shell has one too.", "Energies are from the valence-band top, and states are counted down to −12 eV, or −17 for Cs 5p, Dy 5d, Te 5s and Te 5p. A shell may have gaps between its marks, so its centre is a mean and needn't be a level. Weight in a distant band can pull a mark far out, and the centre too.", "The shares of the highest filled and the lowest empty state are means over any states that are degenerate with them. Those within 0.3 eV can differ, since a flatter band nearby can outweigh that state.", "The rest of the states lies in shells that aren't named, such as most elements' outer s, or in no orbital, as between the atoms. Most metals' empty p shells aren't projected on, so their neighbours' counts and shares take in part of that weight.", "The empty d shell of Cs isn't projected on, so the other atoms' shares take in part of that weight.", "The d shell of Dy is wide enough to take in part of the neighbours' states, so its weight in the filled states can be too high.", "These states are calculated without spin–orbit coupling, which would split Cs 5p and Te 5p.", "The remaining notes are on the crystal's structure and ground state.", "Dy is calculated as trivalent, with its 4f electrons held in the core, so their moment and levels are left out. Its PAW file is pslibrary's, regenerated with an added f projector that was set by agreement with VASP.", "r²SCAN+rVV10 puts Cu's and Ag's filled d levels too high, so such a compound's gap is typically 0.6 to 1.1 eV too narrow, and can close.", "With spin–orbit coupling a gap in r²SCAN+rVV10 is usually too narrow, so it needn't be nearer the real one than the gap without.", "The ground state's values with spin–orbit coupling are our DFT code's without it, plus the changes that VASP finds in r²SCAN, since our DFT code can't add it with our PAW files that hold 4f electrons in the core."], "caution": "The crystal's structure or ground state is in some doubt; see the notes after the results.", "values": {"filled_shells": {"Cs 5p": {"electrons_per_atom": 6.0, "centre_eV": -8.79, "lower_mark_eV": -9.0, "upper_mark_eV": -8.6}, "Ag 4d": {"electrons_per_atom": 9.9, "centre_eV": -4.38, "lower_mark_eV": -5.1, "upper_mark_eV": -2.7}, "Dy 5d": {"electrons_per_atom": 1.9, "centre_eV": null, "lower_mark_eV": null, "upper_mark_eV": -1.3}, "Te 5s": {"electrons_per_atom": 1.8, "centre_eV": -11.19, "lower_mark_eV": -11.6, "upper_mark_eV": -8.8}, "Te 5p": {"electrons_per_atom": 4.8, "centre_eV": -2.58, "lower_mark_eV": -4.9, "upper_mark_eV": -1.0}}, "shares_within_0.3_eV_of_the_valence_band_top_percent": {"Te 5p": 81, "Ag 4d": 13, "Dy 5d": 4, "the rest": 2}, "shares_within_0.3_eV_of_the_conduction_band_bottom_percent": {"Dy 5d": 68, "Te 5p": 9, "Ag 4d": 2, "Te 5s": 2, "the rest": 19}, "shares_of_the_highest_filled_state_percent": {"Te 5p": 85, "Ag 4d": 13, "Dy 5d": 1, "the rest": 2}, "shares_of_the_lowest_empty_state_percent": {"Dy 5d": 64, "Te 5p": 8, "Te 5s": 3, "Ag 4d": 2, "the rest": 22}}, "structure": {"cell": {"a": 4.521, "b": 16.207, "c": 18.476}, "sites": [["Cs", "4c", 0, 0.0567, 0.25], ["Ag", "4c", 0, 0.3405, 0.25], ["Ag", "8f", 0, 0.4179, 0.5334], ["Dy", "8f", 0, 0.1925, 0.5943], ["Te", "4c", 0, 0.7432, 0.25], ["Te", "8f", 0, 0.1765, 0.0715], ["Te", "8f", 0, 0.4356, 0.1193]], "relaxed_in": "r²SCAN+rVV10", "starting_structure": "a measured one from the Crystallography Open Database"}, "ground_state": {"method": "r²SCAN+rVV10", "program": "our DFT code", "energy_above_hull_meV_per_atom": 0, "magnetic_order_without_4f_moments": "none"}, "notes_on_the_results": {"notes": ["Part of Dy 5d lies far down, among the s bands, which pull its lower mark down to −9.3 eV, and can pull its centre too, which comes out at −3.11 eV, so neither is given as a value.", "The highest energy at which Cs 5p holds most of the states is −8.64 eV, and the next band begins 3.20 eV above that.", "The remaining notes are on the crystal's structure and ground state.", "The ground state's band edges weren't searched for again with spin–orbit coupling, so its gap with that may be too wide."]}, "run_times": {"this_property": ["Our DFT code, r²SCAN+rVV10 single point with density of states (22 atoms, 108 k-points, 507-point k-mesh for the density of states): 2.1 min on 16 vCPUs (AMD EPYC)."]}}